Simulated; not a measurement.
{"formula": "MoRh6Ga", "space_group": "P4/mmm", "property": "relaxed structure and formation energy", "method": {"name": "r²SCAN", "program": "dft", "known_error": "On alloys and other crystals with few anions or none in our tests, it missed measured formation enthalpies by 0.05 eV per atom and volumes by 1.5% on average. Its competing phases and elements may have used any of our builds. Put on one zero, their energies agreed within 0.13 meV per atom in nine of ten, but about one magnetic run in fifty ended in another state."}, "notes": ["A learned potential took the relaxation's first steps, and DFT finished it. No distortion of lower symmetry was looked for, except any that an order of spins or orbitals brings, so the crystal may be unstable against one.", "The hull is built from a list of measured and predicted phases of these elements, in the same method. Most of those were relaxed by a learned potential and then loosely by DFT, which in a few left the potential's cell as it was.", "In our tests the cohesive energies of 22 transition metals missed by 0.4 eV per atom on average, and a compound carries its elements' errors in proportion.", "The states at the Fermi level are averaged over about 0.1 eV.", "A label such as Rh1 counts that element's sites, in the structure's order.", "The formation energy is relative to bcc Mo, fcc Rh and α-Ga."], "caution": "Some of these results are doubtful; see the notes after them.", "structure": {"cell": {"a": 3.822, "c": 7.618}, "sites": [["Mo", "1a", 0, 0, 0], ["Rh", "1c", 0.5, 0.5, 0], ["Rh", "1d", 0.5, 0.5, 0.5], ["Rh", "4i", 0, 0.5, 0.2461], ["Ga", "1b", 0, 0, 0.5]], "relaxed_in": "r²SCAN", "before_relaxation": {"source": "a calculated one from the Alexandria database", "space_group": "P4/mmm", "cell": {"a": 3.859, "c": 7.694}, "sites": [["Mo", "1a", 0, 0, 0], ["Rh", "1c", 0.5, 0.5, 0], ["Rh", "1d", 0.5, 0.5, 0.5], ["Rh", "4i", 0, 0.5, 0.2461], ["Ga", "1b", 0, 0, 0.5]]}}, "values": {"formation_energy_eV_per_atom": -0.323, "energy_above_hull_meV_per_atom": 6, "cohesive_energy_eV_per_atom": 5.46, "band_gap_eV": 0.0, "states_at_fermi_level_per_eV_per_atom": 0.68, "unenhanced_sommerfeld_coefficient_mJ_per_K2_per_mol_of_atoms": 1.61, "density_g_per_cm3": 11.68, "volume_Å3_per_atom": 13.91, "magnetic_order": "none", "dimensions_of_bonding": 3, "is_polar": false, "nearest_neighbours_Å": {"Mo–Rh": 2.68, "Rh–Rh": 2.68, "Rh–Ga": 2.7}, "neighbours": {"Mo": "12 Rh (8 at 2.68 and 4 at 2.70 Å) [cuboctahedron]", "Rh1": "8 Rh at 2.68 Å and 4 Mo at 2.70 Å [cuboctahedron]", "Rh2": "4 Ga at 2.70 Å and 8 Rh at 2.72 Å [cuboctahedron]", "Rh3": "2 Mo at 2.68 Å, 8 Rh (2 at 2.68, 4 at 2.70 and 2 at 2.72 Å) and 2 Ga at 2.72 Å [cuboctahedron]", "Ga": "12 Rh (4 at 2.70 and 8 at 2.72 Å) [cuboctahedron]"}, "shortest_distances_of_other_pairs_Å": {"Mo–Ga": 3.81, "Mo–Mo": 3.82, "Ga–Ga": 3.82}, "lowest_mixture_of_other_formulas": [{"formula": "MoRh8", "space_group": "I4/mmm", "share_of_atoms": 0.45, "formation_energy_eV_per_atom": -0.137, "structure_is_from": "OQMD"}, {"formula": "MoRh3", "space_group": "P6_3/mmc", "share_of_atoms": 0.3, "formation_energy_eV_per_atom": -0.262, "structure_is_from": "the Materials Project"}, {"formula": "RhGa", "space_group": "Pm-3m", "share_of_atoms": 0.25, "formation_energy_eV_per_atom": -0.727, "structure_is_from": "the Materials Project"}], "energy_above_that_mixture_meV_per_atom": -1}, "notes_on_the_results": {"notes": ["The crystal lies 6 meV per atom above another structure of this formula, one built by analogy with a form of ScMoRh₆, in space group P4/mmm too but with its atoms arranged differently. That structure has a formation energy of −0.329 eV per atom and 13.9 Å³ per atom, and is listed with 8 atoms in its primitive cell. On its own mesh of k-points, that structure's gap is zero in r²SCAN.", "No lower state came from starting with parallel or opposed spins."]}, "run_times": {"relaxation_and_ground_state": ["The learned potential PET-MAD, first guess at the structure, which DFT may not use (8 atoms): 9 s on 4 vCPUs (Intel Xeon).", "r²SCAN single point, 12 runs: from 7 s (8 atoms, 294 k-points, light settings) to 34 s (16 atoms, 196 k-points, spin-polarised, light settings) on 4 vCPUs, summing to 2.8 min.", "r²SCAN single point (16 atoms, 192 k-points, spin-polarised, light settings): 18 s on 16 vCPUs (AMD EPYC).", "r²SCAN relaxation (8 atoms, 384 k-points, 6 steps): 19 s on 4 vCPUs (AMD EPYC).", "r²SCAN single point with band energies (8 atoms, 384 k-points, bands at 175 k-points): 17 s on 4 vCPUs (AMD EPYC).", "Together these used 19 vCPU-minutes."]}}